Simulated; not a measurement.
{"property": "capture of carriers at a defect's level", "host": "β-Ga₂O₃", "formula": "Ga2O3", "space_group": "C2/m", "defect": "Te on a site of O", "symbol": "Te_O", "level": "(+5/+4)", "lies_on": "site 1 of O's 3 kinds (3 Ga at a mean 1.91 Å in the crystal)", "series": ["Capture at the levels of Te_O in β-Ga₂O₃", "Capture at the (+5/+4) level of Te_O in β-Ga₂O₃, alone and with a neighbouring defect", "Capture at the (+5/+4) level of defects on a site of O in β-Ga₂O₃", "Capture at the (+5/+4) level of Te on an anion's site, in several hosts"], "method": "Every value is calculated by DFT, and not measured, in our plane-wave PAW DFT code. Each is under its method's name: the screened hybrid HSE06; DD-r²SCAN, which is r²SCAN with a share of 1/ε∞ = 0.265 of unscreened exact exchange; the middle-range hybrid HISS; or plain r²SCAN, whose gap is too narrow. The cell has 170 sites, on r²SCAN's lattice, with one mean-value k-point and smooth cutoffs centred on 510 eV (HSE06 and HISS) and 540 eV (DD-r²SCAN and r²SCAN). Each charge's start came from a search of many sites, shapes and spins in r²SCAN and HSE06. HSE06 relaxed those starts. To find two states that a downhill path joins, one charge's structure is then given the other charge and relaxed. Each method relaxed both states at those spins, and followed each along the line through the minima, with closed shells kept unpolarised. Lower electronic states were searched for at both minima's structures, and not at the other points. The points take a looser SCF tolerance than the default, which moved a test's energy by under 0.2 meV. Where the carrier leaves its orbital on the defect, the difference of the two curves is extended as a straight line. Levels have Kumagai and Oba's correction (Phys. Rev. B 89, 195205), and count from that method's own band edges. The ions beyond the cell are added, as a second vibration that a point charge displaces, to the relaxation energies, Huang–Rhys factors, light, barriers and cross-sections. Cross-sections follow Alkauskas, Yan and Van de Walle (Phys. Rev. B 90, 075202), on each method's anharmonic curves. All take HSE06's electron–phonon coupling with the bands within 26 meV of the edge, uncorrected for the cell's charge, and a point charge's Sommerfeld factor at HSE06's harmonic mean mass. That analysis is by our own code. There is no spin–orbit coupling, dispersion term, vibrational entropy or narrowing of the gap by vibrations.", "lab_check": {"result": "This kind missed most of the marks that were set before it was compared with measurements. Only its levels passed. The figures are HSE06's, mostly for Si, Ge and GaN, and no gate oxide or silicon nitride was checked.", "levels": "Passed in HSE06 and DD-r²SCAN, and missed in the other two. 55 of 57 were found, and missed by 0.13 eV on average (10% of the gap), and by up to 0.67. DD-r²SCAN's missed by 0.13, HISS's by 0.18 and r²SCAN's by 0.28. Differences within a host missed by 0.14 eV, which is 90% of their mean size, though those over 0.2 eV had the right sign in 93% of pairs. The only three in oxides (Ga₂O₃ and ZnO) were all about 0.4 eV too shallow (34 to 71% of their depth). HSE06's gaps of GaN and AlN are 8% too narrow, and the other hybrids' 5 to 16% too wide. Oxides' gaps may be further off.", "relaxation_energies": "Missed. 20 were too large by 0.17 eV on average (53% of the measured mean), as an offset and not a factor, and the other hybrids' were larger still. In GaN about 0.07 eV of that comes from how the measured ones are defined. Changes within a host were good to 28%, and those over 0.1 eV had the right sign in 96% of pairs. Ten phonon energies were 37% too low, largely as they leave out the ions beyond the cell.", "light": "Missed. All 16 energies were too low, by 0.45 eV on average (17%; DD-r²SCAN's missed by 12% and HISS's by 11%) and by up to 1.3 in ZnO, though changes over 0.2 eV within a host all had the right sign. Ten widths in GaN were within 11% on average, but their order was unreliable.", "cross_sections": "Missed badly. 30 of 44 got a value. The 16 that release under three times their relaxation energy were off by a median factor of 10, and by up to 10⁵. The other 14 were off by a median factor of about 6,000, and by up to 10¹⁰ or more, nearly all too low, as were all 7 at attractive centres.", "barriers": "Missed. The cross-sections' own had a value for only 11, which missed by 0.02 eV on average, or as much as their size. Of the 16 classical barriers on the curves, 8 were under 0.1 eV, and the rest were 0.12 to 2.3 eV. So a high barrier or a small cross-section here doesn't show that the real capture is slow."}, "known_error": "A random sample, of 69 levels of 25 defects, was repeated in HSE06 in a cell about twice as large, at one k-point. In gaps over 2 eV the levels moved by 0.3% of the gap on average, the relaxation energies by 1.5% of their mean and the barriers by 5% of theirs. In narrower gaps those were 1.3%, 7% and 27%, the last mostly in a few cases. Cross-sections typically moved under twofold, but at worst by over 10⁵ (in Ge). By the later, fuller set of those repeats, about one in nine distances between the minima, and one in seven Huang–Rhys factors, moved by 10% or more. Searching 26 crossings in all coordinates changed their barriers by about 20% of their mean, and lowered 5 by over 0.1 eV. In a small cell, VASP's HSE06 repeated 172 sums of the two relaxation energies to 0.3% of their mean in the wider gaps, and to 0.5% in the narrower. In one more it ended in another electronic state, and was 55% higher. A barrier that rests on an extended curve is rough. Searching 47 defects again, with three times the random moves, found a state that was over 0.1 eV lower at 5 of their 154 stable charges (3%), all in oxides.", "definitions": "Q is the mass-weighted distance along the straight line from the higher charge's minimum (x = 0) to the lower's (x = 1). A charge's relaxation energy is its energy at the other's structure above its own minimum. Its phonon energy is from the cell's curvature along Q about that minimum, and its Huang–Rhys factor counts the phonons in its relaxation. A barrier on the curves is the least classical energy at which the two states meet, with the carrier at its band's edge. Tunnelling or a crossing off the line can make a real activation energy far lower, and a repulsive centre's field adds to it. Marcus's is (released − λ)²/4λ, for the mean relaxation energy λ, where the two are within twofold. A capture is inverted if it releases more than the final charge's relaxation energy. Light's energies are vertical ones, between the level and that band's edge. They're given where they lie in the gap and both charges keep the carrier on the defect, and don't show that it glows. A width is at half height, for a Gaussian. It takes one vibration along the line for all those in the cell, and so is narrower than they would give wherever soft and stiff ones both take part. A cross-section is for direct capture by many phonons alone, into one final structure, and is the coefficient over √(3kT/m), with the density-of-states mass. It leaves out capture through excited or hydrogen-like states, other vibrations, Auger capture and light, so a real one can be far larger. The carrier is taken to be in its band, though many oxides trap holes by themselves. A host's atom between the sites, with an empty site beside it, has sometimes just swung aside by about 1 Å, with its bonds whole. A small v is a vacancy.", "notes_with_values_in_HSE06_unless_they_name_another_method": ["In this host HSE06 traps a hole with no defect, about 0.24 eV from its band's edge. So a defect binds one only by as much as its level is deeper than that.", "Some of these results are doubtful; see the notes after them."], "band_gap_eV": {"HSE06": 4.21, "DD-r²SCAN": 5.54, "HISS": 5.39, "r²SCAN": 3.02}, "level_above_valence_band_eV": {"HSE06": 1.08, "DD-r²SCAN": 1.76, "HISS": 1.56, "r²SCAN": 0.3}, "distance_between_the_minima_u½Å": {"HSE06": 4.37, "DD-r²SCAN": 4.97, "HISS": 5.94, "r²SCAN": 4.14}, "longest_move_of_an_atom_Å": {"HSE06": 0.31, "DD-r²SCAN": 0.39, "HISS": 0.5, "r²SCAN": 0.28}, "part_of_each_relaxation_energy_from_ions_beyond_the_cell_eV": 0.3, "states": [{"charge": 5, "net_spin_μB": 1, "structure_in_HSE06": "One Ga lies between the sites, with 6 O at 1.83 to 2.23 Å, 1 Ga at 2.50 Å and 1 Te at 2.96 Å. One Te lies between the sites, with 4 O at 1.95 to 2.40 Å and 5 Ga at 2.94 to 3.09 Å. A 4-fold site of Ga is empty, 1.48 Å from the Ga and 1.57 Å from the Te. A 3-fold site of O is empty, 3.30 Å from the Ga and 1.16 Å from the Te. The two empty sites are 1.83 Å apart. Those two atoms are 2.96 Å apart. Of the host's other atoms, these have drawn apart: Ga–O from 1.94 to 3.06 Å.", "relaxation_energy_eV": {"HSE06": 1.22, "DD-r²SCAN": 1.37, "HISS": 1.53, "r²SCAN": 1.1}, "phonon_energy_meV": {"HSE06": 22, "DD-r²SCAN": 22, "HISS": 21, "r²SCAN": 22}, "Huang_Rhys_factor": {"HSE06": 45.0, "DD-r²SCAN": 53.0, "HISS": 61.0, "r²SCAN": 40.0}}, {"charge": 4, "net_spin_μB": 0, "structure_in_HSE06": "One Ga lies between the sites, with 4 O at 1.81 to 2.25 Å and 1 Te at 2.74 Å. One Te lies between the sites, with 3 O at 1.98 to 2.21 Å and 6 Ga at 2.74 to 3.11 Å. A 4-fold site of Ga is empty, 1.20 Å from the Ga and 1.63 Å from the Te. A 3-fold site of O is empty, 3.03 Å from the Ga and 1.02 Å from the Te. The two empty sites are 1.83 Å apart. Those two atoms are 2.74 Å apart. Of the host's other atoms, these have drawn apart: Ga–O from 1.94 to 2.96 Å.", "relaxation_energy_eV": {"HSE06": 1.3, "DD-r²SCAN": 1.4, "HISS": 1.46, "r²SCAN": 1.2}, "phonon_energy_meV": {"HSE06": 21, "DD-r²SCAN": 20, "HISS": 18, "r²SCAN": 21}, "Huang_Rhys_factor": {"HSE06": 51.0, "DD-r²SCAN": 59.0, "HISS": 67.0, "r²SCAN": 47.0}}], "electron_capture": {"reaction": "Te_O(+5) + e⁻ → Te_O(+4)", "centre": "attractive", "energy_released_eV": {"HSE06": 3.13, "DD-r²SCAN": 3.78, "HISS": 3.83, "r²SCAN": 2.72}, "barrier_rests_on_an_extended_curve_in": "HSE06, DD-r²SCAN and r²SCAN", "Marcus's_barrier_eV": {"HSE06": 0.7, "DD-r²SCAN": 1.03, "HISS": 0.91, "r²SCAN": 0.54}, "emitted_light_eV": {"HSE06": 1.83, "DD-r²SCAN": 2.38, "HISS": 2.37, "r²SCAN": 1.52}, "its_width_at_0_K_eV": {"HSE06": 0.5, "DD-r²SCAN": 0.5, "HISS": 0.48, "r²SCAN": 0.49}, "absorbed_light_that_frees_the_carrier_eV": {"DD-r²SCAN": 5.16, "HISS": 5.37}, "doubts_on_the_cross_section": "An attractive centre often captures much faster through its hydrogen-like states.", "direct_multiphonon_cross_section_at_300_K_cm²": {"HSE06": 3.5e-22, "DD-r²SCAN": "under 1e-24", "HISS": "under 1e-24", "r²SCAN": 2.3e-20}, "in_HSE06": {"coupling_eV_per_u½Å": 0.0046, "coupling_taken_at": "Te_O(+4)", "Sommerfeld_factor_at_300_K": 38.0, "coefficient_at_300_K_cm³_per_s": 7.9e-15, "cross_section_cm²": {"150 K": 1.9e-23, "450 K": 5.3e-21}, "its_activation_energy_near_300_K_eV": 0.15}}, "hole_capture": {"reaction": "Te_O(+4) + h⁺ → Te_O(+5)", "centre": "repulsive", "energy_released_eV": {"HSE06": 1.08, "DD-r²SCAN": 1.76, "HISS": 1.56, "r²SCAN": 0.3}, "barrier_on_the_curves_eV": {"HSE06": 0.0, "DD-r²SCAN": 0.03, "HISS": 0.0}, "Marcus's_barrier_eV": {"HSE06": 0.01, "DD-r²SCAN": 0.02, "HISS": 0.0, "r²SCAN": 0.16}, "emitted_light_eV": {"DD-r²SCAN": 0.39}, "absorbed_light_that_frees_the_carrier_eV": {"HSE06": 2.38, "DD-r²SCAN": 3.16, "HISS": 3.02, "r²SCAN": 1.51}, "doubts_on_the_cross_section": "The coupling along the line is very weak, as it is where symmetry forbids it, so other vibrations, or a band just past the edge, may carry the capture. A point charge overstates the repulsion of so heavy or weakly screened a carrier.", "direct_multiphonon_cross_section_at_300_K_cm²": {"HSE06": "under 1e-24", "DD-r²SCAN": "under 1e-24", "HISS": "under 1e-24", "r²SCAN": "under 1e-24"}, "in_HSE06": {"coupling_eV_per_u½Å": 0.0031, "coupling_taken_at": "Te_O(+5)", "Sommerfeld_factor_at_300_K": 2.2e-15}}, "agreement_between_methods": {"the_level_lies": {"in the gap's lower half": "HSE06, DD-r²SCAN, HISS and r²SCAN"}, "the_lower_barrier_on_the_curves_is": {"the hole's": "HSE06, DD-r²SCAN, HISS and r²SCAN"}, "the_electron's_capture_is": {"inverted": "HSE06, DD-r²SCAN, HISS and r²SCAN"}, "the_hole's_capture_is": {"not inverted": "HSE06 and r²SCAN", "inverted": "DD-r²SCAN and HISS"}, "range_of_λ_among_the_hybrids_as_percent_of_its_mean": 17}, "atoms_in_HSE06": {"orbital_that_takes_the_carrier": "By Löwdin's projections at x = 0.5 and one k-point, which can make like atoms differ, it has 56% on Te1 (mostly p) and 13% on O3 (mostly p), and 1% on the half of the atoms that is furthest from the defect.", "bonds_and_near_distances_that_change_most_Å_from_+5_to_+4": ["Ga1–O7 2.135 → 2.517", "Te1–O3 2.40 → 2.74", "Ga1–Te1 2.960 → 2.743", "Ga1–O9 2.229 → 2.428", "Ga5–O3 2.325 → 2.138", "Ga1–Ga4 2.504 → 2.666", "Ga1–O6 2.105 → 2.252"], "columns": "atom | place at x = 0, in Å from the defect's middle | move to x = 1, in Å | moments at x = 0 and 1, in μB | Bader charges likewise", "nearest_atoms": ["Ga1 | -0.89 -0.13 -1.68 | 0.24 0.00 0.20 | 0.01 0.00 | 2.00 1.94", "Te1 | 0.95 0.25 0.60 | -0.06 0.00 0.14 | 0.51 0.00 | 1.76 1.22", "O1 | -1.31 -1.55 -0.61 | -0.01 -0.04 -0.03 | 0.01 0.00 | -1.33 -1.32", "O2 | -1.38 1.37 -0.72 | -0.02 0.04 -0.09 | 0.03 0.00 | -1.32 -1.32", "O3 | 1.02 -0.04 -1.78 | 0.12 -0.04 -0.19 | 0.17 0.00 | -1.30 -1.34", "O4 | 2.58 1.26 0.30 | -0.04 0.01 0.04 | 0.03 0.00 | -1.26 -1.26", "O5 | 0.34 2.16 1.18 | -0.04 0.07 0.04 | 0.03 0.00 | -1.28 -1.28", "O6 | -0.76 -1.43 -3.33 | 0.04 -0.01 0.02 | 0.00 0.00 | -1.34 -1.34", "O7 | -2.92 -0.09 -2.37 | -0.09 0.01 -0.03 | 0.00 0.00 | -1.35 -1.35", "O8 | 2.44 -1.29 0.26 | -0.05 -0.01 0.02 | 0.01 0.00 | -1.30 -1.29", "O9 | -0.76 1.33 -3.37 | 0.05 0.04 -0.03 | 0.00 0.00 | -1.34 -1.34", "Ga2 | -0.23 -1.76 2.81 | 0.03 0.03 0.00 | 0.01 0.00 | 1.99 1.98", "Ga3 | -0.35 1.56 2.89 | 0.03 0.00 0.03 | 0.02 0.00 | 2.00 1.99", "Ga4 | -1.95 -0.04 -3.95 | 0.08 0.01 0.09 | 0.00 0.00 | 1.96 1.95", "Ga5 | 3.27 -0.10 -1.18 | -0.13 0.00 0.00 | 0.00 0.00 | 2.04 2.04"]}, "curves_in_HSE06": {"columns": "x | Q in u½Å | the cell's energy in eV above its own minimum, of Te_O(+5) | of Te_O(+4). Brackets mark a point that the curve leaves out, as one charge's electrons are changing their state there or before it, and a dash one that wasn't obtained.", "points": ["-1.23 | -5.36 | 2.649 | –", "-0.96 | -4.18 | 1.444 | (4.035)", "-0.67 | -2.93 | 0.639 | (2.956)", "-0.37 | -1.61 | 0.173 | 1.939", "0.00 | 0.00 | 0.000 | 1.005", "0.25 | 1.09 | 0.067 | 0.558", "0.50 | 2.18 | 0.252 | 0.247", "0.75 | 3.27 | 0.539 | 0.062", "1.00 | 4.37 | 0.921 | 0.000", "1.38 | 6.01 | 1.672 | 0.148", "1.75 | 7.65 | (2.626) | 0.619", "2.11 | 9.23 | (3.486) | 1.421", "2.47 | 10.81 | – | 2.620"]}, "host_crystal": {"primitive_cell_Å": ["0.0000 3.0398 0.0000", "-1.3888 0.0000 5.6410", "6.1283 -1.5199 0.0022"], "supercell_matrix": [[-2, -2, -1], [-4, 1, 0], [1, -1, -2]], "nearest_image_Å": 12.6, "means_over_directions_in_r²SCAN": {"optical_permittivity": 3.78, "static_permittivity": 11.0, "mean_longitudinal_optical_phonon_meV": 80}, "masses_of_one_band_and_valley_in_HSE06": {"electron": {"density_of_states": 0.27, "harmonic_mean": 0.27}, "hole": {"density_of_states": 3.7, "harmonic_mean": 3.6}}}, "notes_on_the_results": {"notes_with_values_in_HSE06_unless_they_name_another_method": ["In Te_O(+5), Te has left its site.", "Te_O(+5) is never the lowest charge (a negative U), by at least 0.35 eV: +6 and +4 are equal at 1.42 eV from the valence band's edge, though their lowest states and its own aren't all on one kind of site.", "The search for starts, in HSE06 or r²SCAN, met a state well under its own lowest Te_O(+5), at this charge or another, in which the host had rearranged further or another defect had formed. That state wasn't taken as a start.", "In Te_O(+4), Te has left its site.", "The search for starts, in HSE06 or r²SCAN, met a state a little under its own lowest Te_O(+4), at this charge or another, in which the host had rearranged further or another defect had formed. That state wasn't taken as a start.", "In HSE06, DD-r²SCAN, HISS and r²SCAN the charge correction of Te_O(+5) is large or fits poorly, so the level is less sure.", "In HSE06, DD-r²SCAN, HISS and r²SCAN the charge correction of Te_O(+4) is large or fits poorly, so the level is less sure."]}, "run_times": ["HSE06 relaxation and search for lower electronic states in our DFT code, 3 runs (170 atoms): 20 to 22 s each on one H200.", "HSE06 in our DFT code: both charges' relaxations, the points of both curves, and the searches for lower electronic states (170 atoms): 178 s on one H200.", "HSE06 relaxation of the perfect supercell, and band edges in the primitive cell, in our DFT code (170 atoms): 19 s on one H200.", "HSE06 electron–phonon couplings with the band edges in our DFT code (170 atoms): 150 s on one H200.", "DD-r²SCAN in our DFT code: both charges' relaxations, the points of both curves, and the searches for lower electronic states (170 atoms): 238 s on one H200.", "DD-r²SCAN relaxation of the perfect supercell, and band edges in the primitive cell, in our DFT code (170 atoms): 17 s on one H200.", "HISS in our DFT code: both charges' relaxations, the points of both curves, and the searches for lower electronic states (170 atoms): 221 s on one H200.", "HISS relaxation of the perfect supercell, and band edges in the primitive cell, in our DFT code (170 atoms): 51 s on one H200.", "r²SCAN in our DFT code: both charges' relaxations, the points of both curves, and the searches for lower electronic states (170 atoms): 688 s on 32 vCPUs (Intel Xeon).", "r²SCAN relaxation of the perfect supercell, and band edges in the primitive cell, in our DFT code (170 atoms): 20 s on 32 vCPUs (AMD EPYC)."]}